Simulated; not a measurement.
{"formula": "RuRh2Pt", "space_group": "I-4m2", "property": "optical response and colour of a metal", "method": {"name": "r²SCAN", "program": "dft", "known_error": "In our tests on 21 metals, its reflectance near 633 nm missed the measured one by 4 percentage points in the median, but by 19 to 28 in copper, TiN and AuAl₂, and in an earlier test by 38 in VN."}, "notes": ["The spectrum is that of independent particles, without local fields or spin–orbit coupling. The free electrons' damping isn't calculated, but taken as 0.1 eV. The transitions between bands are smeared by 0.1 eV, and their lifetimes, which would smooth peaks and dips, are left out.", "A reflectance is a flat surface's at normal incidence, and the colour is that of its mirror reflection in daylight. They and ε are means over polarisations. The film is free-standing and has that mean ε, and the sunlight is AM1.5G. The sphere is far smaller than the wavelength, and a value for a range is a mean over photon energy.", "The lowest plasmon is taken as the first energy at which ε₁ rises through zero with an ε₂ under 2, or under 5 if that zero is sharp. The strongest peak of energy loss can lie far higher. Over 8 eV ε₁ often grazes zero, so the plasmon can be many eV wide, and another zero could have counted. Its energy hasn't been tested against measurement."], "structure": {"cell": {"a": 3.817, "c": 7.7}, "sites": [["Ru", "2a", 0, 0, 0], ["Rh", "2b", 0, 0, 0.5], ["Rh", "2c", 0, 0.5, 0.25], ["Pt", "2d", 0, 0.5, 0.75]], "relaxed_in": "r²SCAN", "starting_structure": "a calculated one from the Alexandria database"}, "values": {"unscreened_plasma_energy_of_free_electrons_eV": 7.75, "least_unscreened_plasma_energy_over_polarisations_eV": 7.03, "polarisation_of_plasmon_and_onset": "across c", "lowest_plasmon_eV": 8.88, "interband_onset_eV": null, "reflectance_percent": {"450 nm": 77, "550 nm": 78, "633 nm": 78, "650 nm": 79}, "permittivity_at_633_nm": {"ε1": -29, "ε2": 34}, "interband_ε2": {"0.5 eV": 276, "0.75 eV": 114, "1 eV": 68, "1.25 eV": 55, "1.5 eV": 47, "2 eV": 33, "3 eV": 17, "5 eV": 3.7}, "plasmonic_quality_−ε1/ε2_at_633_nm": 0.87, "colour_CIELAB": {"L*": 91, "a*": 0, "b*": 1, "C*": 1}, "sunlight_absorbed_by_an_opaque_piece_percent": 18, "daylight_through_a_10_nm_film_percent": 9, "width_of_hyperbolic_range_eV": 0.0, "absorption_of_a_small_sphere_in_water_um2_per_um3": {"400 to 700 nm": 6.4, "700 to 1350 nm": 1.5}, "mean_interband_ε2_from_800_to_2500_nm": 95}, "ground_state": {"method": "r²SCAN", "program": "dft", "energy_above_hull_meV_per_atom": 48, "magnetic_order": "none"}, "notes_on_the_results": {"notes": ["The free electrons' plasma energy is 7.75 eV (8.1 across c and 7.0 along c). The plasmon is given for light polarised across c, where the crystal conducts best. With the transitions between bands, the lowest plasmon lies at 8.88 eV, where that polarisation's ε₁ rises through zero and ε₂, with the free electrons' part, is 1.8.", "For light polarised across c, the ε₂ of the transitions between bands is already over 1 at 0.3 eV, the lowest energy that is looked at, so no onset is given. A clear window, in which it stays under 1 just above the plasmon, is looked for only where the plasmon lies under 5 eV.", "The absorption of a small sphere of it in water has no strong, clear peak between 0.5 and 5 eV, but rises to 81 μm² per μm³ by 5 eV. The sphere's plasmon needs ε₁ near −3.5 and a small ε₂.", "The remaining notes are on the crystal's structure and ground state.", "The crystal lies 48 meV per atom above another structure of this formula, one from our own calculations in space group P4/mmm."]}, "run_times": {"this_property": ["r²SCAN single point with independent-particle optics (4 atoms, 1,024 k-points, 75 bands, k·p interpolation between the k-points): 78 s on 4 vCPUs (Intel Xeon)."]}}